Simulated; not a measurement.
{"formula": "Cs2TlNiOF5", "space_group": "I4mm", "property": "altermagnetism and spin splitting", "method": {"name": "r²SCAN+U (U = 2.4 eV on Ni)", "program": "dft", "known_error": "Its classing of a given order agreed with a second analysis for all 137 antiferromagnets in our tests, so it is as sure as the calculated order and structure."}, "notes": ["The values leave out spin–orbit coupling.", "The remaining notes are on the crystal's structure and ground state.", "In our tests on five chlorides and bromides, the gap in r²SCAN with a U was up to 1.5 eV too narrow. We have tested no fluoride, whose gap may be several eV too narrow.", "r²SCAN+U can choose the wrong magnetic order, or give one to a crystal that really has none."], "structure": {"cell": {"a": 6.222, "c": 8.889}, "sites": [["Cs", "4b", 0, 0.5, 0], ["Tl", "2a", 0, 0, 0.2283], ["Ni", "2a", 0, 0, 0.7828], ["O", "2a", 0, 0, 0.0066], ["F", "2a", 0, 0, 0.4596], ["F", "8c", 0.2263, 0.2263, 0.7533]], "relaxed_in": "r²SCAN+U (U = 2.4 eV on Ni)", "starting_structure": "a calculated one from the Alexandria database"}, "values": {"is_altermagnet": false, "largest_spin_moment_within_a_sphere_μB": 1.71}, "ground_state": {"method": "r²SCAN+U", "program": "dft", "energy_above_hull_meV_per_atom": 108, "magnetic_order": "antiferromagnetic"}, "notes_on_the_results": {"notes": ["In the calculated order, spins are parallel out to 6.22 Å, and opposed in all of the Ni–Ni pairs at 6.25 Å and in none at 8.80 Å. The real crystal's pattern can be another.", "It isn't an altermagnet, since a translation takes one spin's atoms to the other's, which makes the two spins' bands the same at every k-point. None of the orders that were searched is one."]}}